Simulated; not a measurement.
{"formula": "NbSbO4", "space_group": "Pna2_1", "property": "the electronic and static permittivities, Born charges and optical vibrations at Γ", "method": {"name": "the dielectric response, starting from the crystal as relaxed in HSEsol", "program": "our DFT code", "run_in": "HSEsol", "by_quantity": ["birefringence: HSEsol, of the electrons alone, at long wavelengths; in size", "refractive index: HSEsol, of the electrons alone, at long wavelengths"], "in_general": "Perturbation theory gives the electronic permittivity and, except in most magnets, the Born charges. Where it can't take the ground state's functional, another stands in. Harmonic vibrations give the ions' part. Against measurements, r²SCAN's electronic permittivity was typically 5% off (HSE06's 2%), at worst 31% high or 66% low, and the top frequency 3%. Across 120 crystals, r²SCAN's static permittivity was typically 4% off below 20, and 21% above. Our DFT code gives the electrons' response and force constants. A repeat uses VASP. Our own scripts take slopes where runs give only forces or Berry phases, impose symmetry and sum rules, find the modes, and apply Gonze and Lee's formulas.", "caveats": ["Our DFT code calculated the response to a field and the vibrations at Γ by perturbation theory in HSEsol, for the relaxed crystal. The force constants come from a coarser k-mesh than usual, and are corrected by the change that r²SCAN shows between the two. The field's k-mesh was a little too coarse. So the response is corrected by two thirds of the change that r²SCAN shows from that mesh to a converged one, since HSE06's electronic permittivity changed by about that share in our tests.", "Those differ slightly, which adds to the error of any difference between the runs, and can by itself fail a check."]}, "structure": {"cell": {"a": 5.505, "b": 4.891, "c": 11.763}, "sites": [["Nb", "4a", 0.1099, 0.0123, 0], ["Sb", "4a", 0.0352, 0.4519, 0.2523], ["O", "4a", 0.0761, 0.7047, 0.4378], ["O", "4a", 0.1328, 0.2219, 0.5398], ["O", "4a", 0.1503, 0.8342, 0.8376], ["O", "4a", 0.1772, 0.1671, 0.1478]], "relaxed_in": "HSEsol", "starting_structure": "a measured one from the Crystallography Open Database"}, "values": {"electronic_permittivity": 5.31, "static_permittivity": 66.4, "refractive_index": 2.304, "birefringence": 0.043, "lowest_optical_vibration_at_Γ_in_cm⁻¹": 45, "highest_vibration_at_Γ_without_the_longitudinal_shift_in_cm⁻¹": 937, "highest_vibration_at_Γ_with_the_longitudinal_shift_in_cm⁻¹": 944}, "notes_on_the_results": {"notes": ["Our DFT code calculated the response to a field and the vibrations at Γ by perturbation theory in HSEsol, for the relaxed crystal. The force constants come from a coarser k-mesh than usual, and are corrected by the change that r²SCAN shows between the two. The field's k-mesh was a little too coarse. So the response is corrected by two thirds of the change that r²SCAN shows from that mesh to a converged one, since HSE06's electronic permittivity changed by about that share in our tests. Uncorrected, its mean is 5.16.", "Electronic permittivity ε∞, with the ions held: 5.39 along a, 5.19 along b and 5.35 along c, with a mean of 5.31. Well below the gap and above the vibrations, the mean gives a refractive index of 2.304, and the birefringence is 0.043.", "Born charges in e, as means over directions: Nb +7.52 (principal values +6.73, +7.62 and +8.21), Sb +4.28 (principal values +3.35, +4.25 and +5.25), O1 −3.14 (principal values −5.61, −2.63 and −1.19), O2 −3.03 (principal values −6.19, −1.57 and −1.33), O3 −2.64 (principal values −3.77, −3.12 and −1.03), O4 −2.99 (principal values −5.20, −2.72 and −1.04). For a shift and a field along c they are +6.95, +4.81, −2.73, −1.60, −3.15 and −4.29.", "Static permittivity, with the ions free and the cell held: 27.5 along a, 36.6 along b and 135 along c, with a mean of 66.4. Of the 61.1 that the ions add to the mean, 25.0 comes from the vibration at 45 cm⁻¹ (kinetic energy 64% Sb, 21% O and 15% Nb) and 11.9 from that at 104 cm⁻¹ (61% O, 27% Sb and 11% Nb). The polar vibrations' mean frequency, weighted by what each adds and taken over inverse squares, is 65 cm⁻¹.", "Optical vibrations at Γ, without the longitudinal shift, run from 45 to 937 cm⁻¹, and number 69. The lowest one's kinetic energy is 64% Sb, 21% O and 15% Nb, and the highest one's 98% O. With the field that a long polar wave brings, the highest frequency in any direction is 944 cm⁻¹."]}, "run_times": {"this_calculation": ["Our DFT code, HSEsol DFPT Γ-point phonons with their ground state (24 atoms, 18 k-points): 57 min on 16 vCPUs (AMD EPYC).", "Our DFT code, r²SCAN DFPT Γ-point phonons with their ground state, 2 runs (24 atoms): 57 s (18 k-points) and 69 s (36 k-points) on 16 vCPUs.", "Our DFT code, HSEsol single point (24 atoms, 8 k-points): 78 s on 16 vCPUs (Intel Xeon).", "Our DFT code, HSEsol DFPT permittivity and Born charges with their ground state (24 atoms, 8 k-points): 14 min on 16 vCPUs (Intel Xeon).", "Our DFT code, r²SCAN DFPT permittivity and Born charges with their ground state (24 atoms, 8 k-points): 2.1 min on 4 vCPUs (AMD EPYC).", "Our DFT code, r²SCAN DFPT permittivity and Born charges with their ground state (24 atoms, 36 k-points, further k-points of its own for the field's response): 59 s on 16 vCPUs (Intel Xeon).", "Together these used 20 vCPU-hours."]}}